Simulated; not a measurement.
{"formula": "Tl2PbNiF6", "space_group": "Pmmn", "property": "band gap", "method": {"name": "HSE06, without phonons or spin–orbit coupling, but for the values that name the coupling", "program": "dft", "known_error": "In our tests on 44 magnetic insulators of 3d metals, HSE06 missed the measured gap, mostly an edge of absorption, by 0.7 eV on average, and was usually too wide."}, "notes": ["Whether the gap is direct is judged in the zone of the magnetic cell, which is twice as large as the crystal's primitive cell and folds its bands.", "Excitations within a partly filled d shell can absorb light far below this gap.", "That is with the moments along c, and is only an estimate, since a magnet's band edges may be other states in the two methods.", "The remaining notes are on the crystal's structure and ground state.", "r²SCAN+U can choose the wrong magnetic order, or give one to a crystal that really has none."], "caution": "The crystal's structure or ground state is in some doubt; see the notes after the results.", "structure": {"origin_choice": 2, "cell": {"a": 5.999, "b": 8.748, "c": 6.554}, "sites": [["Tl", "4e", 0.25, 0.0229, 0.2112], ["Pb", "2a", 0.25, 0.25, 0.7117], ["Ni", "2b", 0.25, 0.75, 0.7807], ["F", "4e", 0.25, 0.5198, 0.7965], ["F", "4f", 0.5043, 0.25, 0.0059], ["F", "4f", 0.5093, 0.25, 0.4289]], "relaxed_in": "r²SCAN+U (U = 2.4 eV on Ni)", "starting_structure": "a calculated one from the Alexandria database"}, "values": {"band_gap_eV": 4.66, "gap_type": "indirect", "least_direct_gap_eV": 4.76, "band_gap_with_spin_orbit_eV": 4.43, "sizes_of_the_largest_moments_within_atomic_spheres_μB": {"Ni": 1.75}}, "ground_state": {"method": "r²SCAN+U", "program": "dft", "energy_above_hull_meV_per_atom": 36, "band_gap_eV": 3.83, "band_gap_with_spin_orbit_eV": 3.6, "magnetic_order": "antiferromagnetic"}, "notes_on_the_results": {"notes": ["The gap with spin–orbit coupling is HSE06's, less the 0.23 eV that the coupling takes from the gap in r²SCAN+U on this structure.", "The remaining notes are on the crystal's structure and ground state.", "The ground state's band edges weren't searched for again with spin–orbit coupling, so its gap with that may be too wide."]}, "run_times": {"this_property": ["HSE06 single point with band energies (40 atoms, 18 k-points, bands at 9 k-points, spin-polarised): 2.2 min on 32 vCPUs (Intel Xeon)."]}}